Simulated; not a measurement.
{"formula": "Dy3FeGaS7", "space_group": "P6_3", "property": "band gap", "method": {"name": "HSE06, without phonons or spin–orbit coupling", "program": "our DFT code", "known_error": "In our tests on 44 magnetic insulators of 3d metals, HSE06 missed the measured gap, mostly an edge of absorption, by 0.7 eV on average, and was usually too wide."}, "notes": ["HSE06's band edges were sought on its k-mesh, at points where the ground state's bands lie at or near their edges, and where its own levels pointed to a narrower gap. So a place that symmetry doesn't fix is usually taken from those bands, and is only rough.", "Real 4f levels can lie within the gap, and absorb light below it.", "HSE06 can open a false gap in a magnetic chalcogenide, pnictide or intermetallic compound of V, Cr, Fe, Co or Ni that is really a metal, or make a real gap far too wide: in one of our tests three times the measured one.", "Coordinates of k are in the reciprocal axes of the conventional cell.", "The remaining notes are on the crystal's structure and ground state.", "Dy is calculated as trivalent, with its 4f electrons held in the core, so their moment and levels are left out. Its PAW file is pslibrary's, regenerated with an added f projector that was set by agreement with VASP.", "r²SCAN can choose the wrong magnetic order, or give one to a crystal that really has none."], "caution": "The crystal's structure or ground state is in some doubt; see the notes after the results.", "structure": {"cell": {"a": 9.6, "c": 6.138}, "sites": [["Dy", "6c", 0.1547, 0.3774, 0], ["Fe", "2a", 0, 0, 0.1722], ["Ga", "2b", "1/3", "2/3", 0.5747], ["S", "2b", "1/3", "2/3", 0.2091], ["S", "6c", 0.0887, 0.5684, 0.7328], ["S", "6c", 0.1031, 0.2383, 0.4124]], "relaxed_in": "r²SCAN", "starting_structure": "a measured one from the Crystallography Open Database"}, "values": {"band_gap_eV": 2.49, "gap_type": "indirect", "valence_top_at": "M", "conduction_bottom_at": "near k = (0.4, 0.2, 0.5)", "least_direct_gap_eV": 2.79, "least_direct_gap_at": "A"}, "ground_state": {"method": "r²SCAN", "program": "our DFT code", "energy_above_hull_meV_per_atom": null, "band_gap_eV": 0.7, "magnetic_order_without_4f_moments": "antiferromagnetic", "kind_of_order_is_decided_in_this_method": false}, "notes_on_the_results": {"notes": ["The remaining notes are on the crystal's structure and ground state.", "The magnetic order is undecided, since the states that were compared may fill their orbitals differently.", "A distortion to a lower symmetry strains the crystal by up to 0.5% and shifts atoms by up to 0.04 Å, which is averaged out in the structure that is given."]}, "run_times": {"this_property": ["Our DFT code, HSE06 single point with band energies (24 atoms, 20 k-points, bands at 2 k-points, spin-polarised): 44 min on 16 vCPUs (Intel Xeon).", "Our DFT code, HSE06 single point with band energies (24 atoms, 20 k-points, bands at 2 k-points, spin-polarised): 12 min on 32 vCPUs (Intel Xeon).", "Our DFT code, PBEsol+U single point, 2 runs (24 atoms, 9 k-points, spin-polarised): 19 to 71 s each on 16 vCPUs (Intel Xeon).", "Our DFT code, PBEsol+U search for the lowest filling of the orbitals (24 atoms, 9 k-points, spin-polarised, light settings): 52 s on 16 vCPUs (Intel Xeon).", "Together these used 19 vCPU-hours."]}}